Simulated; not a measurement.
{"formula": "Cs3Ba2NpSe6", "space_group": "C2/m", "property": "orbital make-up of the electronic states", "method": {"name": "r²SCAN+rVV10, with Löwdin's projections of the states", "program": "our DFT code", "known_error": "In our tests on 61 crystals, our DFT code and VASP agreed within 0.05 eV on a centre and 1 point on a share nine times in ten, but another choice of orbitals often changes a share by 10 to 60% of itself, and typically moves a centre by 0.1 eV, or by 0.3 for an early metal's d and 0.7 for a metal's p."}, "notes": ["Our DFT code projects the states on free atoms' orbitals, made orthogonal by Löwdin's method, and our own script averages over energy, so counts and shares are approximate.", "A shell's centre is the mean energy of the middle 80% of its filled states, over all its element's atoms, and its marks are the means around their 10% and 90% points. Its count includes its share of the bonds, so a formally empty shell has one too.", "Energies are from the valence-band top, and states are counted down to −12 eV, or −17 for Cs 5p, Ba 5p, Np 6d and Se 4p. A shell may have gaps between its marks, so its centre is a mean and needn't be a level. Weight in a distant band can pull a mark far out, and the centre too.", "In reality the 5f states of Np are much changed by spin–orbit coupling and by correlation, which are left out, so their figures are only a rough guide.", "The shares of the highest filled and the lowest empty state are means over any states that are degenerate with them. Those within 0.3 eV can differ, since a flatter band nearby can outweigh that state.", "The rest of the states lies in shells that aren't named, such as most elements' outer s, or in no orbital, as between the atoms. Most metals' empty p shells aren't projected on, so their neighbours' counts and shares take in part of that weight.", "The empty d shell of Ba is projected on for the shares, and not for the counts.", "The empty d shell of Cs isn't projected on, so the other atoms' shares take in part of that weight.", "The d shells of Ba and Np are wide enough to take in part of the neighbours' states, so their weight in the filled states can be too high.", "These states are calculated without spin–orbit coupling, which would split Ba 5p, Cs 5p and Se 4p.", "The remaining notes are on the crystal's structure and ground state.", "A partly filled 5f shell has several states in r²SCAN, and a calculation can end in one that is up to 0.1 eV per atom above the lowest, with another gap and another ranking of the magnetic orders.", "The ground state's moments on neptunium are the spins alone, without the orbital moments that spin–orbit coupling brings. The real moments on neptunium, and their order, may be quite different, or they may vanish.", "r²SCAN puts the filled 5f levels of neptunium too high and the empty ones too low, so the real gap may be much wider than r²SCAN's.", "With spin–orbit coupling a gap in r²SCAN+rVV10 is usually too narrow, so it needn't be nearer the real one than the gap without.", "r²SCAN+rVV10 can choose the wrong magnetic order, or give one to a crystal that really has none."], "caution": "The crystal's structure or ground state is in some doubt; see the notes after the results.", "structure": {"cell": {"a": 7.93, "b": 13.665, "c": 8.657, "beta": 107.65}, "sites": [["Cs", "2a", 0, 0, 0], ["Cs", "4g", 0, 0.3229, 0], ["Ba", "4h", 0, 0.1655, 0.5], ["Np", "2d", 0, 0.5, 0.5], ["Se", "4i", 0.2805, 0, 0.6998], ["Se", "8j", 0.2091, 0.3555, 0.6945]], "relaxed_in": "r²SCAN+rVV10", "starting_structure": "a calculated one from the Alexandria database"}, "values": {"filled_shells": {"Cs 5p": {"electrons_per_atom": 6.0, "centre_eV": -8.19, "lower_mark_eV": -8.5, "upper_mark_eV": -8.0}, "Ba 5p": {"electrons_per_atom": 6.0, "centre_eV": -12.2, "lower_mark_eV": -12.7, "upper_mark_eV": -11.0}, "Np 6d": {"electrons_per_atom": 2.5, "centre_eV": null, "lower_mark_eV": null, "upper_mark_eV": -1.5}, "Np 5f": {"electrons_per_atom": 3.9, "centre_eV": -0.91, "lower_mark_eV": -1.3, "upper_mark_eV": -0.2}, "Se 4p": {"electrons_per_atom": 5.0, "centre_eV": -1.25, "lower_mark_eV": -2.2, "upper_mark_eV": -0.4}}, "shares_within_0.3_eV_of_the_valence_band_top_percent": {"Se 4p": 57, "Np 5f": 37, "Ba 5d": 2, "the rest": 4}, "shares_within_0.3_eV_of_the_conduction_band_bottom_percent": {"Np 5f": 50, "Se 4p": 40, "Ba 5d": 4, "the rest": 5}, "shares_of_the_highest_filled_state_percent": {"Se 4p": 52, "Np 5f": 43, "Ba 5d": 2, "the rest": 3}, "shares_of_the_lowest_empty_state_percent": {"Np 5f": 56, "Se 4p": 32, "Ba 5d": 5, "the rest": 8}}, "ground_state": {"method": "r²SCAN+rVV10", "program": "our DFT code", "energy_above_hull_meV_per_atom": 22, "magnetic_order": "antiferromagnetic"}, "notes_on_the_results": {"notes": ["Part of Np 6d lies far down, among the s bands, which pull its lower mark down to −11.6 eV, and can pull its centre too, which comes out at −3.26 eV, so neither is given as a value.", "The highest energy at which Cs 5p holds most of the states is −7.95 eV, and the next band begins 5.35 eV above that. The highest energy at which Ba 5p holds most of the states is −12.05 eV, and the next band begins 0.15 eV above that.", "The remaining notes are on the crystal's structure and ground state.", "The ground state's band edges weren't searched for again with spin–orbit coupling, so its gap with that may be too wide."]}, "run_times": {"this_property": ["Our DFT code, r²SCAN+rVV10 single point with density of states, 2 runs (24 atoms, 36 k-points, 252-point k-mesh for the density of states, spin-polarised): 4.5 to 8.4 min each on 16 vCPUs (Intel Xeon).", "Of these, the runs added for the analysis of the shells (methods run: r²SCAN+rVV10) used 72 vCPU-minutes.", "Of these, the runs added for the analysis of the band edges (methods run: r²SCAN+rVV10) used 2.2 vCPU-hours.", "A calculation may also rest on runs that weren't added for it."]}}